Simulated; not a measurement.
{"formula": "Li2FeCr(PO4)2", "space_group": "P2_1/m", "property": "refractive index and optical absorption", "method": {"name": "r²SCAN+U by independent particles, moved to HSE06's gap, without excitons, local fields, phonons or spin–orbit coupling", "program": "dft", "known_error": "We have no test on magnets, and in our tests on 54 other crystals with direct gaps over 1.2 eV, it missed the refractive index measured below the gap by 3% on average."}, "notes": ["The onsets share the error of HSE06's gap. In our tests on 44 magnetic insulators of 3d metals, HSE06 missed the measured gap, mostly an edge of absorption, by 0.7 eV on average, and was usually too wide.", "Coordinates of k are in the reciprocal axes of the conventional cell.", "The remaining notes are on the crystal's structure and ground state.", "In our tests on oxides, the gap in r²SCAN with a U missed measured ones by 0.5 eV on average, and was about as often too wide as too narrow.", "r²SCAN+U can choose the wrong magnetic order, or give one to a crystal that really has none."], "caution": "Some of these results are doubtful; see the notes after them.", "structure": {"cell": {"a": 4.71, "b": 5.876, "c": 10.687, "beta": 91.84}, "sites": [["Li", "2a", 0, 0, 0], ["Li", "2d", 0.5, 0, 0.5], ["Fe", "2e", 0.014, 0.25, 0.7204], ["Cr", "2e", 0.5161, 0.25, 0.2255], ["P", "2e", 0.5844, 0.25, 0.9005], ["P", "2e", 0.9232, 0.25, 0.4132], ["O", "2e", 0.2429, 0.25, 0.4194], ["O", "2e", 0.2602, 0.25, 0.8974], ["O", "2e", 0.7188, 0.25, 0.0329], ["O", "2e", 0.7878, 0.25, 0.5422], ["O", "4f", 0.2106, 0.5452, 0.6626], ["O", "4f", 0.2887, 0.54, 0.1688]], "relaxed_in": "r²SCAN+U (U = 2.5 eV on Fe and 1 eV on Cr)", "starting_structure": "a calculated one from the Materials Project"}, "values": {"refractive_index_at_long_wavelengths": 1.67, "electronic_permittivity": 2.8, "refractive_index_at_589_nm": 1.69, "refractive_index_at_589_nm_by_polarisation": {"at 26° from c": 1.68, "along b": 1.69, "at 28° from a": 1.7}, "birefringence_at_long_wavelengths": 0.018, "birefringence_at_589_nm": 0.019, "abbe_number": 55, "onset_of_direct_absorption_at_1_per_μm_eV": 3.57, "onset_above_band_gap_eV": 0.02, "onset_of_direct_absorption_at_10_per_μm_eV": 7.62, "direct_absorption_at_589_nm_per_μm": 0, "efficiency_of_an_ideal_solar_cell_0.5_μm_thick_by_direct_absorption_percent": 0.6}, "ground_state": {"method": "r²SCAN+U", "program": "dft", "energy_above_hull_meV_per_atom": 43, "magnetic_order": "antiferromagnetic"}, "notes_on_the_results": {"notes": ["Every transition is moved up by 1.87 eV, which makes the least direct gap 3.57 eV, as in HSE06. The band gap in HSE06 is 3.55 eV, and without phonons nothing is absorbed between the two.", "The transition across r²SCAN+U's least direct gap, at the zone-boundary point k = (0, 0.5, 0.5), is weak: its Kane energy 2|p|²/m is 0.03 eV, as a mean over polarisations. No transition at that point up to 3.0 eV higher has a mean Kane energy of 1 eV.", "Some polarisation reaches 1 per μm at 3.57 eV, but from 4.50 to 4.74 eV none does, and only at 5.47 eV do they all. The first polarisation lies along b and the last along c, 90° apart. In between, the strongest absorption falls back to 0.00 per μm, at 4.64 eV.", "Up to 11 eV, the mean ε₂, smoothed by 0.1 eV, has peaks of 0.14 at 4.3 eV, 0.17 at 4.9 eV and 0.28 at 5.5 eV.", "The shift exceeds the gap that it corrects, so the strength of the absorption near the edge is uncertain. Where that absorption is strong, the index is uncertain too, even at long wavelengths. In a magnet one shift for all transitions is crude, and those within an ion's own shell, which colour many such crystals, are missing.", "A weaker band lies below the main absorption, and the onset at 1 per μm may be either's.", "The remaining notes are on the crystal's structure and ground state.", "The lowest calculated mixture of competing phases rests on the fitted energy of Fe, with which that metal's compounds are usually off by 0.1 eV for each of its atoms, and seldom by over 0.3. Alloys and other metal-rich compounds of Fe are left out in r²SCAN+U, and one of them might lower the mixture."]}, "run_times": {"this_property": ["HSE06 single point with band energies (28 atoms, 30 k-points, bands at 7 k-points, spin-polarised): 2.8 min on 16 vCPUs (Intel Xeon).", "r²SCAN+U single point with independent-particle optics (28 atoms, 140 k-points, 70-point k-mesh for the optics, 185 bands, k·p interpolation between the k-points, spin-polarised): 3.0 min on 16 vCPUs (Intel Xeon).", "r²SCAN+U single point with independent-particle optics (28 atoms, 140 k-points, 1 k-point for the optics, 58 empty bands, spin-polarised): 2.8 min on 16 vCPUs (Intel Xeon).", "Together these used 2.3 vCPU-hours."]}}